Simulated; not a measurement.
{"step": "the O vacancy + H₂ → 2 H on its cations", "site": "a vacancy of O", "place": "0.2 Å into the monoclinic HfO₂ from interface 1, monoclinic HfO₂(001) under amorphous SiO₂", "stack": "monoclinic HfO₂(001) on amorphous SiO₂", "series": ["the reactions of one O vacancy (at O227, a vacancy of O) in a stack of monoclinic HfO₂(001) on amorphous SiO₂, by the reagent", "the step the O vacancy + H₂ → 2 H on its cations, at the O vacancy of amorphous SiO₂ in a stack of monoclinic HfO₂(001) on amorphous SiO₂, by its depth at interface 1, monoclinic HfO₂(001) under amorphous SiO₂", "the O vacancy + H₂ → 2 H on its cations, at the vacancy that O227 leaves in a stack of monoclinic HfO₂(001) on amorphous SiO₂, and in stacks of the same bonding, by the share of Zr among Hf and Zr"], "model": "The clean cell has 267 atoms and is 11.5 × 11.6 Å in the plane. It repeats 13 Å of monoclinic HfO₂ and 14 Å of amorphous SiO₂, with no vacuum. The periodic stack has 13 Å of monoclinic HfO₂(001), at its own lattice, and 14 Å of amorphous SiO₂, with two abrupt interfaces and no hydrogen. The glass was melted and quenched between the crystal's faces, with springs to keep the crystal whole, on the learned potential NEP89, and then annealed on the learned potential PET-MAD, while a restraint kept the layers from polarising along the normal. This one was chosen from 8 that r²SCAN relaxed, by their energies, gaps, built-in fields and odd coordinations. r²SCAN aged it by keeping whichever of 377 local disturbances lowered it, and relaxed its atoms and its period. It is one model of many possible local structures.", "method": "Plane-wave PAW DFT in our DFT code, with waves that fade out about a cutoff of 510 eV and end at 561, the one k-point (¼, ¼, ¼) and 0.01 eV of Gaussian smearing. A model of springs sketched routes for this step, with its possible partners and the sides from which they meet. PET-MAD and another learned potential followed those, and proposed 2 routes. The meta-GGA r²SCAN took a single point at each one's top, and relaxed the ends of each, with all atoms free in a fixed lattice. It ran a climbing-image nudged elastic band of five inner images on 1 of them. The screened hybrid HSE06 then relaxed that route's ends and band again. The values in the double range-separated hybrid HISS are single points on HSE06's structures. The values in r²SCAN+rVV10 and the GGA RPBE are single points on r²SCAN's structures. The periodic images of each stage's fitted dipole are removed by this study's own model of layered dielectrics. Every functional's start, top and end were solved with a search for lower electronic states. This is one step at one site of one model, and another mechanism can be lower. The energies have no vibrations, tunnelling or temperature.", "known_errors": "Against 10 measured activation energies of H₂'s reaction with dangling bonds and of the H's loss, with zero-point terms, HSE06 was 0.35 eV off on average (16% of their size). That missed our marks, but beat predicting no change between like cases. The others' mean misses were: HISS 0.36 eV (17%), r²SCAN 0.39 eV (18%). At the Si and Ge of a channel, its barriers counted from H₂ in the gas were on average 0.33 eV too low (21%), and its energies to free an H atom 0.48 eV too high (18%). Some of the measured barriers count from H₂ dissolved in the oxide, which could move that first error by 0.1 eV (6%) either way. Those are all in Si, SiGe, SiC or SiO₂, and no other material's, passivant's or step's energy was checked. In 162 cases drawn at random, a wider search from another seed found a top over 0.1 eV lower in r²SCAN for 11, by up to 1.05 eV (65% of its barrier). In 124 cases, VASP's r²SCAN barrier on the same structures differed by 0.01 eV on average (0.9%). A site alone was relaxed once from the clean stack's structure, with no search for lower forms. ", "conventions": "The reaction energy is the end's less the start's. Each is this route's own local minimum, with the reactants or the products side by side, and their lowest form can lie well under it. Atoms keep their numbers in the clean stack, but for added ones and the site's own H, which follow those, and z runs across the layers. Each near atom is given in one periodic image, so a bond may cross the cell's edge. An IAO charge is an atom's charge in our DFT code's intrinsic atomic orbitals.", "bonds_in_HSE06": {"broken": ["Hf46–Si152", "H268–H269"], "formed": ["Hf41–H268", "Hf46–H268", "Si152–H269"]}, "barrier_eV": {"HSE06": 0.82, "HISS": 0.85, "r²SCAN": 0.74, "r²SCAN+rVV10": 0.73, "RPBE": 1.05}, "reverse_barrier_eV": {"HSE06": 1.7, "HISS": 1.94, "r²SCAN": 1.66, "r²SCAN+rVV10": 1.63, "RPBE": 1.42}, "reaction_energy_eV": {"HSE06": -0.88, "HISS": -1.09, "r²SCAN": -0.91, "r²SCAN+rVV10": -0.9, "RPBE": -0.37}, "eV over the neutral site alone and H₂ in the gas": {"start": {"HSE06": 0.02, "HISS": 0.01, "r²SCAN": -0.02, "r²SCAN+rVV10": -0.12, "RPBE": 0.12}, "top": {"HSE06": 0.84, "HISS": 0.85, "r²SCAN": 0.72, "r²SCAN+rVV10": 0.62, "RPBE": 1.17}, "end": {"HSE06": -0.86, "HISS": -1.09, "r²SCAN": -0.94, "r²SCAN+rVV10": -1.02, "RPBE": -0.25}}, "agreement_of_the_functionals": {"spread_of_the_barrier": "0.32 eV, or 39% of HSE06's barrier", "all_give_the_reaction_energy_one_sign": true}, "paths": {"HSE06": {"distance_along_it_angstrom": [0.0, 1.75, 3.46, 4.97, 6.42, 7.6, 8.57], "uncorrected_energy_eV": [0.0, 0.04, 0.29, 0.48, 0.82, -0.69, -0.89], "lengths_angstrom": {"Hf41–H268": [5.56, 4.2, 3.25, 2.35, 2.15, 1.96, 1.97], "Hf46–Si152": [3.0, 3.0, 2.99, 3.02, 3.22, 3.46, 3.61], "Hf46–H268": [5.15, 4.28, 3.83, 3.25, 2.28, 2.11, 2.02], "Si152–H269": [3.61, 2.95, 2.37, 2.28, 1.83, 1.46, 1.45], "H268–H269": [0.74, 0.75, 0.75, 0.76, 0.92, 1.94, 2.15]}}, "r²SCAN": {"distance_along_it_angstrom": [0.0, 1.52, 3.13, 4.97, 6.41, 7.51, 8.47], "uncorrected_energy_eV": [0.0, 0.03, 0.2, 0.46, 0.74, -0.62, -0.92], "lengths_angstrom": {"Hf41–H268": [5.63, 4.59, 3.39, 2.39, 2.13, 1.97, 1.96], "Hf46–Si152": [3.0, 3.01, 2.98, 3.0, 3.19, 3.44, 3.57], "Hf46–H268": [5.22, 4.42, 3.82, 3.27, 2.31, 2.13, 2.02], "Si152–H269": [3.65, 3.02, 2.46, 2.29, 1.84, 1.46, 1.46], "H268–H269": [0.74, 0.74, 0.74, 0.76, 0.91, 1.84, 2.15]}}}, "hydrogen's_vibrations_in_r²SCAN": {"moving_atoms_with_all_others_held": ["H268", "H269"], "harmonic_modes_per_cm": {"start": [89, 158, 213, 260, 289, 4412], "top": ["372i", 559, 938, 1118, 1559, 2135], "end": [641, 701, 876, 1081, 1677, 2329], "H₂ in the gas": [4437]}, "zero_point_energy_to_add_eV": {"barrier": {"H": 0.055, "D": 0.039}, "top_over_H₂_in_the_gas": {"H": 0.12, "D": 0.08}, "reverse_barrier": {"H": -0.062, "D": -0.044}, "reaction_energy": {"H": 0.117, "D": 0.083}}}, "rates": {"about": "Estimates as (kT/h) exp(−barrier/kT), with any zero-point term above, and with no entropy or tunnelling. They are for atoms that already lie as at that end, so the supply of a reactant isn't in them. A barrier under 0.15 eV has none, nor has a path with no top between its ends, or an end that is held or that lies over a dip. The isotope ratio is from the harmonic partition functions of the modes above. An error of 0.1 eV is a factor of 18 at 125 °C, and of 6 at 400 °C.", "forward at 125 °C": {"log10_per_second": {"HSE06": 1.8, "HISS": 1.5, "r²SCAN": 2.9, "r²SCAN+rVV10": 3.0, "RPBE": -1.1}, "spread_in_decades": 4.1, "rate_over_that_with_D_for_every_moving_H": 1.7}, "forward at 400 °C": {"log10_per_second": {"HSE06": 6.6, "HISS": 6.4, "r²SCAN": 7.2, "r²SCAN+rVV10": 7.3, "RPBE": 4.9}, "spread_in_decades": 2.4, "rate_over_that_with_D_for_every_moving_H": 1.9}, "reverse at 125 °C": {"log10_per_second": {"HSE06": -7.8, "HISS": -10.9, "r²SCAN": -7.3, "r²SCAN+rVV10": -6.9, "RPBE": -4.3}, "spread_in_decades": 6.6, "rate_over_that_with_D_for_every_moving_H": 1.8}, "reverse at 400 °C": {"log10_per_second": {"HSE06": 0.9, "HISS": -0.9, "r²SCAN": 1.2, "r²SCAN+rVV10": 1.4, "RPBE": 3.0}, "spread_in_decades": 3.9, "rate_over_that_with_D_for_every_moving_H": 1.6}}, "electrons_in_HSE06": {"gap of monoclinic HfO₂, eV": 5.68, "start": {"iao_charges": {"H268": 0.0, "H269": 0.0, "Si152": 1.02, "Hf46": 1.41, "Hf41": 1.54}, "localised orbitals over the valence edge of monoclinic HfO₂": [{"eV": 1.65, "spin": "both", "filling": 1.0, "largest_shares": {"Si152": 0.48, "Hf46": 0.13, "O145": 0.09}}, {"eV": 5.94, "spin": "both", "filling": 0.0, "largest_shares": {"Hf41": 0.11, "Hf46": 0.08, "Hf50": 0.07, "Si152": 0.05}}]}, "top": {"iao_charges": {"H268": -0.12, "H269": 0.02, "Si152": 1.18, "Hf46": 1.41, "Hf41": 1.5}, "localised orbitals over the valence edge of monoclinic HfO₂": [{"eV": 1.89, "spin": "both", "filling": 1.0, "largest_shares": {"Si152": 0.28, "H269": 0.17, "H268": 0.17, "O233": 0.05}}]}, "end": {"iao_charges": {"H268": -0.36, "H269": -0.17, "Si152": 1.54, "Hf46": 1.47, "Hf41": 1.51}, "localised orbitals over the valence edge of monoclinic HfO₂": [{"eV": 0.41, "spin": "both", "filling": 1.0, "largest_shares": {"H268": 0.36, "O249": 0.12, "O94": 0.08}}]}}, "ends_in_HSE06": {"start": [{"atom": "H268", "bonds_angstrom": {"H269": 0.744}}, {"atom": "H269", "bonds_angstrom": {"H268": 0.744}}, {"atom": "Si152", "bonds_angstrom": {"O237": 1.679, "O145": 1.69, "O233": 1.728, "Hf46": 3.005}, "bond_angles_degrees": [87.5, 98.4, 103.0, 107.0, 109.1, 139.6]}, {"atom": "Hf46", "bonds_angstrom": {"O249": 1.899, "O122": 2.013, "O149": 2.103, "O118": 2.144, "O106": 2.22, "Si152": 3.005}}, {"atom": "Hf41", "bonds_angstrom": {"O265": 2.005, "O105": 2.036, "O130": 2.052, "O145": 2.062, "O94": 2.1, "O116": 2.184}}], "end": [{"atom": "H268", "bonds_angstrom": {"Hf41": 1.974, "Hf46": 2.022}, "bond_angles_degrees": [159.6]}, {"atom": "H269", "bonds_angstrom": {"Si152": 1.454}}, {"atom": "Si152", "bonds_angstrom": {"H269": 1.454, "O237": 1.624, "O145": 1.628, "O233": 1.662}, "bond_angles_degrees": [93.0, 105.7, 109.3, 109.8, 119.4, 120.2]}, {"atom": "Hf46", "bonds_angstrom": {"O249": 1.949, "O122": 1.998, "H268": 2.022, "O149": 2.073, "O118": 2.104, "O106": 2.125}}, {"atom": "Hf41", "bonds_angstrom": {"H268": 1.974, "O265": 2.013, "O130": 2.071, "O94": 2.136, "O145": 2.149, "O116": 2.169, "O105": 2.173}}]}, "near_atoms_in_HSE06_angstrom": {"start": {"H269": [0.58, 0.79, 3.46], "H268": [1.3, 0.65, 3.54], "Si152": [-1.44, -0.4, 0.71], "Hf46": [0.63, -1.78, -0.96], "O145": [-1.91, 1.03, -0.06], "O149": [2.07, -1.0, 0.36], "Hf41": [-0.77, 2.09, -1.42], "O122": [-1.15, -2.3, -1.74], "O237": [-1.79, -0.09, 2.32], "O233": [-2.85, -1.14, 0.03], "O118": [1.93, -0.7, -2.28], "O94": [-0.35, 0.75, -2.98], "O130": [1.27, 2.2, -1.63], "O211": [0.69, -2.25, 2.28], "O265": [-0.69, 3.29, 0.18], "Si161": [2.16, -1.93, 1.67], "O249": [0.9, -3.47, -0.13], "Hf48": [-3.75, 0.47, -1.03], "O116": [-2.69, 1.67, -2.37], "Si166": [0.57, 3.88, 1.06], "Hf40": [1.65, 1.21, -3.5], "O106": [1.15, -3.12, -2.65], "O267": [2.99, -1.26, 2.9], "O260": [0.39, 3.66, 2.65], "O105": [-1.06, 3.76, -2.54], "Si151": [-3.06, -0.35, 3.31], "Hf36": [-0.73, -3.39, -3.51], "O232": [-3.85, -1.52, 2.54], "Hf45": [1.47, -5.03, -1.17], "O140": [0.02, 2.97, 5.36], "O235": [3.0, 0.03, 5.83]}, "top, those over 0.1 Å from the start": {"H269": [0.0, 0.0, 0.0], "H268": [0.5, 0.47, -0.61], "Si152": [-1.56, -0.39, 0.86], "O237": [-1.89, -0.05, 2.45], "O130": [1.3, 2.37, -1.73], "Si151": [-3.17, -0.35, 3.41]}, "end, those over 0.1 Å from the start": {"H269": [-0.43, -0.81, 1.0], "H268": [-0.03, 0.14, -0.89], "Si152": [-1.74, -0.18, 1.02], "Hf46": [0.73, -1.72, -1.11], "O145": [-2.0, 1.16, 0.13], "Hf41": [-0.67, 1.95, -1.36], "O237": [-2.06, 0.13, 2.58], "O233": [-2.8, -1.09, 0.12], "O118": [2.03, -0.65, -2.37], "O94": [-0.3, 0.95, -3.21], "O130": [1.35, 2.26, -1.69], "O211": [0.63, -2.36, 2.29], "Si161": [2.08, -2.02, 1.63], "O116": [-2.59, 1.65, -2.31], "Hf40": [1.72, 1.26, -3.55], "O267": [2.88, -1.32, 2.88], "Si151": [-3.31, -0.32, 3.52], "O232": [-3.94, -1.5, 2.61], "O140": [0.0, 2.83, 5.29], "O235": [2.88, -0.13, 5.86]}}, "run_times": ["r²SCAN relaxation in our DFT code (267 atoms): 128 s on 16 vCPUs (AMD EPYC).", "r²SCAN single point with a search for lower states in our DFT code, 5 runs (266 to 268 atoms): 174 to 752 s each on 32 vCPUs (AMD EPYC, Intel Xeon).", "sketches of the reaction's routes from a model of springs: 3 s on 2 vCPUs (AMD EPYC).", "searches for saddles and their ends with a learned potential, and not DFT (268 atoms): 87 s on one shared H100.", "r²SCAN single point in our DFT code, 2 runs (268 atoms): 101 s each on 16 vCPUs (Intel Xeon).", "r²SCAN relaxation of a reaction's end in our DFT code, 5 runs (266 to 268 atoms): 173 to 815 s each on 16 vCPUs (AMD EPYC, Intel Xeon).", "search of the reaction's routes with the learned potential PET-MAD (268 atoms): 854 s on 16 vCPUs (Intel Xeon).", "r²SCAN elastic band in our DFT code (268 atoms): 948 s on 32 vCPUs (AMD EPYC).", "HSE06 relaxation in our DFT code (267 atoms): 445 s on 32 vCPUs (AMD EPYC).", "HSE06 single point with a search for lower states in our DFT code (267 atoms): 61 s on one H200.", "HSE06 relaxation of a reaction's end in our DFT code (268 atoms): 22 s on one H200.", "HSE06 relaxation of a reaction's end in our DFT code (268 atoms): 606 s on 32 vCPUs (Intel Xeon).", "HSE06 elastic band in our DFT code (268 atoms): 178 s on one H100.", "HSE06 single point with a search for lower states in our DFT code, 4 runs (266 to 268 atoms): 63 to 65 s each on one H100.", "HSE06 relaxation of a reaction's end in our DFT code (266 atoms): 24 s on one H100.", "HISS single point with a search for lower states in our DFT code, 4 runs (266 to 268 atoms): 81 to 83 s each on one H100.", "HISS single point with a search for lower states in our DFT code (267 atoms): 89 s on one H200.", "RPBE single point with a search for lower states in our DFT code, 5 runs (266 to 268 atoms): 92 to 159 s each on 32 vCPUs (AMD EPYC, Intel Xeon).", "r²SCAN+rVV10 single point with a search for lower states in our DFT code, 5 runs (266 to 268 atoms): 155 to 641 s each on 32 vCPUs (Intel Xeon).", "r²SCAN displacements of hydrogen in our DFT code, 3 runs (268 atoms): 507 to 706 s each on 16 vCPUs (AMD EPYC, Intel Xeon)."]}